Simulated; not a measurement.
{"formula": "Cs2CdMnCl6", "space_group": "Fm-3m", "property": "magnetic ordering temperature, exchange couplings and magnons", "method": {"name": "r²SCAN+U+rVV10 (U = 1.7 eV on Mn) fit to collinear orders' energies, with a classical Monte Carlo", "program": "The DFT code and UppASD 6.0.2", "known_error": "On oxides and fluorides with a U it was mostly too low, and came within a quarter of the measured ordering temperature for 7 of 9 in our first test but only 1 of 11 in a second, where it gave 0.1 to 2 times the measured one, and it was far too high for a ferromagnetic iodide."}, "notes": ["The couplings are from the energies of collinear orders, with the relaxed crystal held. 8 runs were made, in cells of up to 40 atoms. The k-meshes have 12 to 36 points.", "The Curie–Weiss temperature is much rougher than an ordering temperature, and can have the wrong sign where couplings compete.", "A coupling's neighbours are the number of such pairs that an atom of its first site has, on average.", "With the same couplings, quantum spins S would have mean-field and Curie–Weiss temperatures (S + 1)/S times as large as these classical ones.", "With a U the couplings and magnons may still be too strong. Classical spins order too low, which can hide that in the temperature.", "The remaining notes are on the crystal's structure and ground state.", "In our tests on five chlorides and bromides, the gap in r²SCAN with a U was up to 1.5 eV too narrow.", "r²SCAN+U+rVV10 can choose the wrong magnetic order, or give one to a crystal that really has none."], "caution": "Some of these results are doubtful; see the notes after them.", "structure": {"cell": {"a": 10.301}, "sites": [["Cs", "8c", 0.25, 0.25, 0.25], ["Cd", "4a", 0, 0, 0], ["Mn", "4b", 0.5, 0.5, 0.5], ["Cl", "24e", 0.2542, 0, 0]], "relaxed_in": "r²SCAN+U+rVV10 (U = 1.7 eV on Mn)", "starting_structure": "a calculated one from the Alexandria database"}, "values": {"neel_temperature_K": null, "mean_field_temperature_K": 15, "curie_weiss_temperature_K": -45, "model_keeps_the_order": true, "magnon_bandwidth_meV": 3.1, "fastest_magnon_speed_km_per_s": 2.4, "mean_spins_with_what_they_induce_μB": {"Mn": 5.0}, "chief_couplings": [{"pair": "Mn–Mn", "distance_Å": 7.28, "neighbours": 12, "spins": "67% opposed", "J_meV": -0.98}]}, "ground_state": {"method": "r²SCAN+U+rVV10", "program": "dft", "energy_above_hull_meV_per_atom": 2, "magnetic_order": "antiferromagnetic"}, "notes_on_the_results": {"notes": ["They are fitted to E = −Σ J e·e over pairs of unit vectors, so a positive J favours parallel spins. There is 1 coupling, out to 7.3 Å, which takes in those of longer bonds. The fit misses the energies by 0.08 meV per spin, where those energies span 7.9 meV per spin.", "All of one atom's couplings add up to: Mn +3.90 meV. In such a sum each counts as positive where it favours this order. In the model, parallel spins lie 7.8 meV per spin above this order, with the structure held.", "In the model this order is stable against every small turn, so no spiral, canting or other order lies lower.", "In a classical Monte Carlo (UppASD) it orders at 5.0 K, against 15 K in mean field. In two directions or three the order has next to no stiffness against a slow twist, since its couplings are weak there, or cancel. The Monte Carlo's figure then rests on what little holds the order together, and on the shape of the sample that was simulated, so it isn't given as a value. Whether and where the real crystal orders would also depend on quantum fluctuations and on the anisotropy, which is left out.", "The magnons are from linear spin-wave theory without anisotropy. The long waves' speed in the slowest direction couldn't be settled."]}, "run_times": {"this_property": ["r²SCAN+U+rVV10 single point, 6 runs (spin-polarised): from 10 s (20 atoms, 36 k-points) to 23 s (40 atoms, 16 k-points) on 16 vCPUs (Intel Xeon), summing to 1.8 min.", "r²SCAN+U+rVV10 single point, 2 runs (20 atoms, 25 k-points, spin-polarised): 26 to 34 s each on 4 vCPUs (Intel Xeon).", "UppASD, classical Heisenberg Monte Carlo temperature scan with the model's ground state and spin waves (2 spins and 12 couplings per cell, supercells of some thousands of spins): 25 s on 16 vCPUs (AMD EPYC).", "Together these used 39 vCPU-minutes."]}}